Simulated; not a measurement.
{"material": "amorphous SiO₂/largely crystalline HfO₂ with an oxide layer of 50% Ce and 50% Li", "family": "dipole layers between amorphous silica and largely crystalline hafnia", "design": {"dopant": "Li", "codopant": "Ce", "share": 50}, "added_cations_1e14_per_cm2": {"Ce": 3.63, "Li": 3.63}, "method": "Learned potentials made this structure. NEP89 quenched the two films, and PET-MAD relaxed them, and then, with every mass set to 25 u, melted the middle of the stack at 5000 K, held it at 3200 K for 4.5 ps, cooled it to 1400 K in 9 ps and then to 100 K, and relaxed it. r²SCAN at 500 eV (PAW, Γ point, dipole correction) then relaxed it for up to 12 steps, towards 0.12 eV/Å. Atoms tagged 0 stayed where the potentials put them, and those tagged 2 moved as one body. The undoped stacks' and crystalline oxides' values were calculated beforehand in the DFT code, with the same PAW files. A threshold shift is the vacuum step of a blank, which is the same stack with a layer of HfO₂, less this stack's.", "check_against_measurements": "This method missed its check: for six elements, differences between mean shifts were 0.32 V off, where 0.25 was allowed and predicting no change gives 0.44. That supports a large change's direction, and not its size. The other quantities are unchecked. No measured shift was compared for Ce. No measured shift was compared for Li.", "limits": "There is no silicon channel, gate metal or fixed charge, and the layer was put at the interface by hand. The potentials have no explicit long-range electrostatics. PET-MAD's energies favour large dipoles more than r²SCAN's do, so it probably exaggerates differences between layers. The slab's free faces can set its gap. The melt's height is fixed by an assumed volume for each oxide, which the added thickness mostly repeats.", "note": "This is one small glass. Its step scatters from glass to glass by 0.6 to 1.2 V, depending on the layer, so only the mean of many is a prediction. A state's shares are as the DFT code divides it among the atoms, and another division would give other shares.", "zero_of_the_shifts": "The blank only adds HfO₂ to HfO₂, which should shift nothing, yet its vacuum step lies 0.26 ± 0.05 V from that of the stack with no layer, for an unknown cause. So the zero of these shifts is unsure by about that much, and those from the blank were mostly more negative than the measured ones.", "threshold_shift_of_all_cells_V": {"mean": -0.729, "standard_error": 0.064, "cells": 121, "mean_from_the_stack_with_no_layer": -0.467}, "r2SCAN": {"vacuum_step_hafnia_less_silica_eV": -1.439, "slab_gap_eV": 1.554, "highest_filled_state_shares": {"Si": 0.01, "O": 0.91, "Hf": 0.02, "Ce": 0.04, "Li": 0.02}, "lowest_empty_state_shares": {"Si": 0.0, "O": 0.04, "Hf": 0.0, "Ce": 0.96, "Li": 0.0}, "threshold_shift_V": -0.162, "largest_force_left_eV_per_angstrom": 0.288, "dopants": {"Ce": {"effective_coordination_number": 5.32, "oxygen_bond_angstrom": 2.246, "share_of_its_oxygens_on_Si": 0.3, "share_of_its_oxygens_on_Hf": 0.65}, "Li": {"effective_coordination_number": 3.59, "oxygen_bond_angstrom": 2.02, "share_of_its_oxygens_on_Si": 0.46, "share_of_its_oxygens_on_Hf": 0.62}}, "Si_O_Si_bridges": 43, "oxygens_on_one_Si": 10, "O_O_bonds": 0}, "structure_from_the_learned_potentials": {"cell_angstrom": [10.5, 10.5, 28.0], "elements": "Si Si Si Si O Si O O O O O O O O Si O Si O O O O Si Si O Si O Si Si O Si O Si O O Si O O Si Si O Si O O O Si O Si O O O O O O O O Si O O O Si O O O O O O Si O O O Si O O O O Hf Hf Hf O O Hf O Hf O Hf O O Hf O O Hf Hf O O Hf Hf O O Hf Hf O O O O Hf O O Hf O Hf O O Hf O O O O O O O Hf O O O O Hf Hf O O O O O Hf Hf O O O O O O O O Hf Hf O Ce O Li Li Li Ce Ce Li O O O O O O O Ce O", "tags": "101101010100101010011001100100000010100100011100110111110010110101011110122222222111122111122121111111221112212121212212111211212211122212122222111111111111111111", "positions_angstrom": [[4.228, 1.163, 10.849], [0.029, 0.477, 6.064], [7.08, 1.429, 15.518], [1.384, 1.036, 9.706], [0.359, 4.674, 5.425], [9.316, 2.474, 10.86], [9.82, 3.483, 7.447], [8.492, 1.23, 11.467], [0.684, 6.24, 7.635], [6.912, 9.641, 11.83], [0.181, 1.954, 5.413], [3.672, 9.9, 7.717], [10.119, 7.442, 10.118], [10.15, 7.222, 5.436], [4.424, 3.852, 9.379], [7.643, 7.976, 5.514], [10.304, 6.18, 9.047], [6.54, 6.491, 7.312], [8.519, 3.264, 5.144], [4.894, 0.006, 9.897], [1.304, 8.223, 12.084], [5.299, 6.483, 8.324], [2.772, 0.63, 7.115], [6.189, 3.259, 17.662], [8.27, 10.144, 11.193], [7.267, 3.893, 7.367], [9.726, 9.904, 8.585], [1.963, 5.001, 10.872], [4.418, 3.445, 7.816], [9.18, 8.419, 5.941], [9.658, 9.838, 5.265], [4.358, 3.107, 6.245], [4.987, 6.878, 5.233], [2.139, 1.494, 8.343], [0.381, 3.61, 13.161], [1.559, 10.446, 6.273], [2.786, 6.361, 11.152], [0.732, 6.16, 6.005], [6.57, 6.749, 5.724], [5.225, 7.994, 8.937], [3.713, 6.039, 5.896], [9.44, 8.628, 7.56], [3.912, 6.239, 7.5], [4.879, 2.577, 10.292], [4.221, 9.261, 9.121], [0.601, 5.142, 10.005], [8.556, 4.02, 8.321], [9.779, 0.637, 7.509], [4.502, 0.88, 12.391], [9.67, 6.945, 12.892], [2.232, 6.563, 5.503], [0.244, 2.052, 10.226], [5.323, 5.248, 9.42], [9.508, 9.351, 11.925], [8.437, 3.211, 9.713], [10.238, 7.907, 11.718], [7.074, 5.351, 5.074], [8.817, 5.601, 8.644], [1.531, 4.401, 12.318], [9.993, 3.36, 5.836], [9.567, 3.419, 12.162], [2.586, 1.033, 10.771], [3.708, 4.437, 5.548], [0.62, 10.098, 9.423], [3.584, 1.677, 6.156], [1.019, 2.203, 13.66], [7.146, 3.866, 5.742], [2.935, 4.109, 9.955], [2.99, 8.702, 10.024], [8.464, 9.949, 9.583], [2.791, 7.959, 11.443], [5.812, 2.971, 5.512], [2.48, 0.308, 17.327], [0.803, 6.702, 22.874], [7.807, 6.702, 22.867], [4.306, 0.083, 21.396], [6.056, 2.748, 22.497], [7.806, 0.085, 21.398], [6.056, 4.218, 21.104], [9.558, 6.747, 20.911], [9.555, 2.747, 22.503], [0.602, 2.118, 16.336], [4.381, 4.299, 17.781], [5.949, 8.551, 17.265], [4.155, 9.432, 17.387], [6.057, 6.746, 20.911], [9.556, 4.218, 21.112], [7.709, 4.507, 16.966], [5.93, 5.725, 17.219], [4.335, 5.584, 19.317], [7.796, 9.299, 16.571], [7.806, 5.333, 21.393], [7.802, 3.895, 22.924], [1.056, 9.958, 15.278], [0.806, 5.335, 21.399], [9.622, 6.473, 14.87], [4.445, 0.289, 19.026], [7.794, 0.795, 19.349], [9.494, 6.746, 18.81], [2.59, 1.728, 18.794], [6.803, 8.716, 14.87], [9.418, 8.281, 15.844], [2.552, 1.498, 20.914], [2.555, 9.471, 21.113], [9.658, 1.531, 18.785], [0.864, 0.287, 19.223], [2.677, 5.444, 17.377], [0.804, 0.085, 21.399], [6.058, 1.495, 20.913], [6.082, 7.066, 18.733], [2.552, 6.749, 20.915], [8.01, 8.05, 18.391], [4.306, 5.334, 21.395], [5.859, 1.313, 14.518], [4.308, 6.7, 22.869], [9.447, 10.463, 17.487], [9.555, 9.47, 21.107], [4.307, 3.893, 22.922], [0.579, 8.036, 18.62], [6.057, 9.467, 21.107], [6.024, 1.613, 18.797], [0.949, 2.837, 18.937], [7.752, 5.57, 19.19], [0.805, 1.453, 22.874], [4.2, 8.033, 18.947], [0.748, 9.592, 17.332], [2.556, 2.747, 22.499], [3.924, 9.822, 15.339], [7.804, 9.144, 22.924], [0.803, 9.145, 22.925], [7.784, 5.574, 15.194], [0.782, 5.581, 19.249], [2.458, 6.895, 18.741], [2.554, 7.998, 22.501], [4.306, 9.142, 22.923], [0.806, 3.895, 22.927], [6.573, 0.702, 16.962], [7.806, 1.452, 22.873], [3.023, 2.89, 16.965], [4.305, 1.451, 22.868], [2.556, 4.22, 21.11], [9.555, 1.498, 20.917], [6.056, 7.996, 22.497], [9.555, 7.996, 22.497], [7.741, 2.925, 15.535], [0.809, 4.131, 17.169], [2.514, 8.246, 17.093], [9.736, 9.789, 14.404], [9.562, 2.007, 15.315], [8.174, 4.047, 14.022], [5.552, 9.834, 13.516], [2.669, 7.772, 14.714], [6.119, 6.828, 15.39], [9.047, 3.19, 17.878], [1.072, 6.455, 15.228], [10.169, 4.342, 14.434], [4.265, 2.846, 19.211], [4.261, 6.823, 15.062], [3.799, 8.394, 12.616], [8.339, 0.439, 15.154], [2.263, 1.246, 15.196], [9.533, 5.674, 17.066]]}, "structure_after_r2SCAN": {"cell_angstrom": [10.5, 10.5, 28.0], "elements": "Si Si Si Si O Si O O O O O O O O Si O Si O O O O Si Si O Si O Si Si O Si O Si O O Si O O Si Si O Si O O O Si O Si O O O O O O O O Si O O O Si O O O O O O Si O O O Si O O O O Hf Hf Hf O O Hf O Hf O Hf O O Hf O O Hf Hf O O Hf Hf O O Hf Hf O O O O Hf O O Hf O Hf O O Hf O O O O O O O Hf O O O O Hf Hf O O O O O Hf Hf O O O O O O O O Hf Hf O Ce O Li Li Li Ce Ce Li O O O O O O O Ce O", "tags": "101101010100101010011001100100000010100100011100110111110010110101011110122222222111122111122121111111221112212121212212111211212211122212122222111111111111111111", "positions_angstrom": [[4.082, 1.175, 10.948], [0.029, 0.477, 6.064], [7.498, 1.404, 14.998], [1.326, 1.051, 9.67], [0.359, 4.674, 5.425], [9.269, 2.468, 10.811], [9.82, 3.483, 7.447], [8.46, 1.228, 11.439], [0.684, 6.24, 7.635], [6.867, 9.524, 11.497], [0.181, 1.954, 5.413], [3.672, 9.9, 7.717], [10.127, 7.543, 9.959], [10.15, 7.222, 5.436], [4.403, 3.863, 9.366], [7.643, 7.976, 5.514], [10.292, 6.201, 9.012], [6.54, 6.491, 7.312], [8.519, 3.264, 5.144], [4.727, -0.03, 10.032], [1.294, 8.428, 11.899], [5.299, 6.483, 8.324], [2.772, 0.63, 7.115], [6.786, 3.36, 17.376], [8.254, 10.156, 11.1], [7.267, 3.893, 7.367], [9.726, 9.904, 8.585], [1.94, 4.993, 10.808], [4.418, 3.445, 7.816], [9.18, 8.419, 5.941], [9.658, 9.838, 5.265], [4.358, 3.107, 6.245], [4.987, 6.878, 5.233], [2.139, 1.494, 8.343], [0.516, 3.374, 12.985], [1.559, 10.446, 6.273], [2.664, 6.356, 11.266], [0.732, 6.16, 6.005], [6.57, 6.749, 5.724], [5.244, 8.008, 8.934], [3.713, 6.039, 5.896], [9.44, 8.628, 7.56], [3.912, 6.239, 7.5], [4.731, 2.586, 10.346], [4.194, 9.244, 9.113], [0.537, 5.189, 10.038], [8.556, 4.02, 8.321], [9.779, 0.637, 7.509], [4.226, 0.956, 12.541], [9.872, 6.849, 12.611], [2.232, 6.563, 5.503], [0.167, 2.073, 10.116], [5.34, 5.241, 9.421], [9.47, 9.356, 11.855], [8.363, 3.225, 9.711], [10.274, 7.97, 11.546], [7.074, 5.351, 5.074], [8.817, 5.601, 8.644], [1.679, 4.135, 12.146], [9.993, 3.36, 5.836], [9.602, 3.418, 12.099], [2.455, 1.054, 10.795], [3.708, 4.437, 5.548], [0.607, 10.094, 9.426], [3.584, 1.677, 6.156], [0.992, 1.872, 13.307], [7.146, 3.866, 5.742], [2.899, 4.246, 9.784], [2.915, 8.557, 9.83], [8.439, 10.019, 9.504], [2.73, 7.974, 11.304], [5.812, 2.971, 5.512], [3.06, 0.344, 16.858], [1.357, 6.764, 22.387], [8.361, 6.764, 22.38], [4.86, 0.145, 20.909], [6.609, 2.809, 22.01], [8.36, 0.147, 20.911], [6.61, 4.28, 20.617], [10.112, 6.808, 20.424], [10.109, 2.809, 22.016], [1.296, 2.07, 15.879], [4.944, 4.348, 17.331], [6.518, 8.636, 16.849], [4.72, 9.497, 17.026], [6.611, 6.808, 20.424], [10.11, 4.28, 20.626], [8.235, 4.488, 16.488], [6.467, 5.785, 16.742], [4.848, 5.628, 18.842], [8.378, 9.354, 16.147], [8.36, 5.395, 20.907], [8.356, 3.957, 22.437], [1.62, 9.848, 14.818], [1.36, 5.397, 20.912], [10.056, 6.488, 14.58], [4.967, 0.336, 18.62], [8.339, 0.843, 18.837], [10.064, 6.78, 18.334], [3.107, 1.805, 18.283], [7.487, 8.712, 14.479], [10.026, 8.271, 15.53], [3.106, 1.56, 20.427], [3.109, 9.533, 20.626], [10.216, 1.58, 18.298], [1.422, 0.356, 18.741], [3.293, 5.573, 16.8], [1.358, 0.147, 20.913], [6.612, 1.557, 20.427], [6.661, 7.112, 18.262], [3.106, 6.811, 20.429], [8.57, 8.086, 17.961], [4.86, 5.396, 20.908], [6.462, 1.044, 13.866], [4.861, 6.762, 22.383], [10.029, 10.504, 17.042], [10.109, 9.531, 20.621], [4.86, 3.954, 22.435], [1.138, 8.084, 18.173], [6.61, 9.529, 20.62], [6.55, 1.65, 18.335], [1.455, 2.917, 18.416], [8.316, 5.607, 18.723], [1.359, 1.514, 22.388], [4.766, 8.07, 18.505], [1.322, 9.641, 16.899], [3.11, 2.809, 22.013], [4.399, 9.843, 14.978], [8.358, 9.206, 22.437], [1.356, 9.207, 22.438], [8.247, 5.597, 14.759], [1.362, 5.626, 18.75], [3.014, 6.913, 18.276], [3.108, 8.059, 22.014], [4.86, 9.204, 22.437], [1.36, 3.957, 22.44], [6.911, 0.766, 16.457], [8.36, 1.514, 22.386], [3.583, 3.0, 16.518], [4.859, 1.512, 22.382], [3.11, 4.282, 20.624], [10.109, 1.56, 20.43], [6.61, 8.057, 22.01], [10.109, 8.058, 22.01], [7.905, 2.98, 15.025], [1.406, 4.144, 16.55], [3.072, 8.286, 16.68], [10.29, 10.125, 13.827], [10.05, 2.086, 15.15], [8.349, 4.099, 13.557], [5.806, 9.52, 13.313], [3.148, 7.565, 14.484], [6.764, 6.878, 14.989], [9.608, 3.092, 17.158], [1.534, 6.235, 14.776], [10.571, 4.141, 14.343], [4.791, 2.882, 18.744], [5.027, 7.156, 14.418], [3.812, 8.443, 12.379], [8.879, 0.548, 14.846], [2.784, 1.092, 14.53], [10.049, 5.653, 16.629]]}, "run_times": ["melt and quench of 2 cells with the learned potential PET-MAD, 64 runs (162 atoms): 2,129 to 5,358 s each on 4 vCPUs (AMD EPYC, Intel Xeon).", "r²SCAN relaxation, 128 runs (162 atoms): 332 to 5,263 s each on 16 vCPUs (AMD EPYC, Intel Xeon).", "HSE06 single point, 4 runs (162 atoms): 456 to 1,578 s each on 16 vCPUs (AMD EPYC, Intel Xeon)."]}